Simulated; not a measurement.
{"formula": "K2CrPu3O12", "space_group": "Cm", "property": "a calculation that gave no result", "of": {"calculation": "a fit to the energies of spin orders", "settings": {"transition": "Curie"}}, "method": {"name": "a fit to the energies of spin orders, for the crystal as relaxed in r²SCAN+U (U = 1 eV on Cr and 1 eV on Pu)", "program": "The DFT code for the ground state"}, "notes": ["The remaining notes are on the crystal's structure and ground state.", "In our tests on oxides, the gap in r²SCAN with a U missed measured ones by 0.5 eV on average, and was about as often too wide as too narrow.", "With spin–orbit coupling a gap in r²SCAN+U is usually too narrow, so it needn't be nearer the real one than the gap without.", "r²SCAN+U can choose the wrong magnetic order, or give one to a crystal that really has none.", "With a U, an order of the d orbitals can distort a crystal far more than it really does."], "caution": "The crystal's structure or ground state is in some doubt; see the notes after the results.", "structure": {"cell": {"a": 12.581, "b": 7.826, "c": 7.241, "beta": 120.08}, "sites": [["K", "2a", 0, 0, 0], ["K", "2a", 0.2566, 0, 0.7009], ["Cr", "2a", 0.5646, 0, 0.1897], ["Pu", "2a", 0.5659, 0, 0.6876], ["Pu", "4b", 0.3134, 0.2502, 0.1905], ["O", "2a", 0.2411, 0, 0.1256], ["O", "2a", 0.505, 0, 0.8794], ["O", "2a", 0.626, 0, 0.4973], ["O", "2a", 0.885, 0, 0.2386], ["O", "4b", 0.1794, 0.3172, 0.2373], ["O", "4b", 0.2098, 0.2971, 0.8861], ["O", "4b", 0.4163, 0.1966, 0.4903], ["O", "4b", 0.4428, 0.1775, 0.1304]], "relaxed_in": "r²SCAN+U (U = 1 eV on Cr and 1 eV on Pu)", "starting_structure": "a calculated one from the Alexandria database"}, "ground_state": {"method": "r²SCAN+U", "program": "dft", "energy_above_hull_meV_per_atom": 231, "magnetic_order": "ferromagnetic"}, "notes_on_the_results": {"notes": ["The calculation in r²SCAN+U (U = 1 eV on Cr and 1 eV on Pu) gave no ordering temperature. The couplings were to be fitted to the energies of collinear orders. 12 runs were made, in cells of up to 72 atoms, of which 7 are left out, for moments that changed their sizes or directions. The k-meshes have 12 to 18 points. That leaves too few to fix the couplings, so there are no values. Spins that turn over or change size with their order don't follow a Heisenberg model.", "The remaining notes are on the crystal's structure and ground state.", "The crystal's relaxation began in space group R-3m with 18 atoms in the primitive cell, and didn't keep that symmetry.", "The ground state's moments on plutonium are the spins alone, without the orbital moments that spin–orbit coupling brings. The real moments on plutonium, and their order, may be quite different, or they may vanish."]}, "run_times": {"this_calculation": ["r²SCAN+U single point, 12 runs (spin-polarised): from 2.1 min to 11 min (both of those: 36 atoms, 18 k-points) on 16 vCPUs, summing to 71 min."]}}